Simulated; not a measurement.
{"formula": "Pd2PtGe", "space_group": "P4/mmm", "property": "electric field gradients and quadrupole couplings", "method": {"name": "r²SCAN", "program": "our DFT code", "known_error": "These runs use's own PAW data, which differ from the ground state's."}, "notes": ["The gradients are for atoms at rest. Vzz is the tensor's principal value of largest size. A coupling is the size of eQVzz/h, for the isotope's tabulated quadrupole moment Q (Stone, IAEA, INDC(NDS)-0833, 2021).", "Spin–orbit coupling is left out, which can move the gradients at and beside Pt. In our tests it moved some heavy elements' by next to nothing, and Bi's in Bi₂Se₃ by over half.", "We haven't compared a gradient at Pt with measurement, so the known error doesn't cover it."], "caution": "Some of these results are doubtful; see the notes after them.", "values": {"sites": {"Pd": {"Vzz_1e21_V_per_m2": -8.65, "asymmetry": 0.15, "isotope": "105Pd", "quadrupole_coupling_size_MHz": 138, "highest_NQR_line_MHz": 41.2}, "Pt": {"Vzz_1e21_V_per_m2": -22.7, "asymmetry": 0.0, "Vzz_axis": "along c"}, "Ge": {"Vzz_1e21_V_per_m2": 0.26, "asymmetry": 0.0, "isotope": "73Ge", "quadrupole_coupling_size_MHz": 1.22, "highest_NQR_line_MHz": 0.203}}}, "structure": {"cell": {"a": 3.877, "c": 3.964}, "sites": [["Pd", "2e", 0, 0.5, 0.5], ["Pt", "1a", 0, 0, 0], ["Ge", "1c", 0.5, 0.5, 0]], "relaxed_in": "r²SCAN", "starting_structure": "a calculated one from the Alexandria database"}, "ground_state": {"method": "r²SCAN", "program": "our DFT code", "energy_above_hull_meV_per_atom": 82, "magnetic_order": "none"}, "notes_on_the_results": {"notes": ["By Löwdin's projections in our DFT code, Pt's d orbitals hold 9.05 electrons, and dxy + dx²−y² − (dxz + dyz)/2 − dz² is −0.06, with z along the axis of Vzz. These counts move charge from anions to cations, so they compare only between sites with like neighbours, and to about 0.03 electron. A positive imbalance makes Vzz more positive, but uneven p orbitals, which aren't counted, often outweigh it.", "The gradient at Pd and Pt is what is left of large parts that cancel. In our repeats of gradients over 0.3 × 10²¹ V/m² that passed our other checks, our DFT code's and VASP's sizes differed by over a quarter at 3 of 36 sites of Pd.", "At Pd and Ge, a coarser mesh of k-points may change the gradient by up to a quarter, or by 0.04 × 10²¹ V/m² where it is small.", "The remaining notes are on the crystal's structure and ground state.", "Another structure of this formula, one from Alexandria in space group Fmmm, lies 66 meV per atom below the crystal."]}, "run_times": {"this_property": ["Our DFT code, r²SCAN single point with electric field gradients (4 atoms, 16,758 k-points): 3.7 min on 4 vCPUs (Intel Xeon).", "Our DFT code, r²SCAN single point with electric field gradients on a coarser k-mesh as a check (4 atoms, 6,300 k-points): 61 s on 4 vCPUs (Intel Xeon).", "Our DFT code, r²SCAN single point (4 atoms, 3,528 k-points): 22 s on 4 vCPUs (AMD EPYC).", "Together these used 20 vCPU-minutes."]}}